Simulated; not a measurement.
{"step": "Mo((CH3)3CN)2(N(CH3)2)* → Mo((CH3)3CN)2* + N(CH3)2*", "face": "Mo(111)", "about": "Part of a network of reactions for the thermal atomic layer deposition of Mo on itself. The slab was cut from the crystal at rev-vdW-DF2's lattice (a = 3.149 Å), and is 9.7 Å thick, with its lowest 50% of atoms held. In rev-vdW-DF2 its surface energy is 8% above that of the lowest face that was tried, (110). In rev-vdW-DF2's tests of this slab with Cl, CO and an adatom, a finer k-mesh than the energies' moved an energy of adsorption by up to 0.03 eV (1.5%), a wider cell (where the site was the same) by 0.010 eV (0.6%), and more held layers by 0.06 eV (3.7%), where the percentages are of those energies' mean size.", "method": "Plane-wave PAW DFT in our DFT code. rev-vdW-DF2 made the structures and vibrations, from starts that learned potentials proposed, and r²SCAN+rVV10, optB88-vdW and RPBE are single points on those structures. optB88-vdW is close kin to rev-vdW-DF2, so their agreement shows little, and RPBE has no dispersion, so it binds large fragments too weakly. A star marks what is adsorbed. Each fragment is alone in its cell on a clean face, where a film that grows is crowded and rough. Energies are electronic, with no zero-point energy unless they say so. The slab is Mo108, with its lowest 54 atoms held, in a cell of 1.55 nm² by 27.5 Å, with a dipole correction. Its k-mesh is 2×2 shifted for structures and 2×2 shifted for energies, which are extrapolated from a Gaussian smearing of 0.2 eV. Each energy had a search for lower electronic states. rev-vdW-DF2's also tested for a magnet, and the other methods have spin only where it found one. Wavenumbers are with the slab held still, so by the reduced mass the stretch of a bond to one of its atoms is too low, by up to about half where that atom is much the lighter. Reactants and products are each at their lowest found, and apart, from runs that aren't among those timed here. Atoms count as bonded within 1.22 times the sum of their covalent radii plus 0.1 Å, and hollows of different stacking aren't told apart.", "search": "The learned potential PET-MAD began 18 scans and 40 guesses with the bonds half made, and refined the lowest, which it also tried at 24 other places. Another learned potential climbed from 32 copies of the lowest tops. DFT tried 3 of the lowest paths, and a lower one may exist. Moves between sites and conformers are taken to be faster than the step. One calculator jumped between all these structures, which is the likely cause of any warning on its trajectory's energy.", "known_errors": ["Against 15 barriers of small molecules on Ru, Rh, Ir and NiAl, derived from measurements (three are those of functionals that match molecular beams, one of them RPBE), the mean absolute error was 0.41 eV (46% of the mean size) in rev-vdW-DF2, 0.50 (55%) in r²SCAN+rVV10, 0.35 (39%) in optB88-vdW and 0.16 (18%) in RPBE. On average rev-vdW-DF2 put the 7 from the gas 0.56 eV (77%) too low, the 5 splittings on the surface 0.29 eV (31%) too low and the 3 recombinations 0.28 eV (22%) too high. In rev-vdW-DF2, 29 differences between them of over 0.2 eV (0.87 on average) were 58% off, and 86% had the right sign. So rev-vdW-DF2 missed our pass mark (0.2 eV and 25%, with differences under 50% off and 85% right in sign). RPBE met it. Trends between faces are barely tested. No measured case had a halogen, a precursor or a large ligand, or was on Mo or a silicide.", "In all 26 whole reactions that were checked against tabulated enthalpies (of metal halides, carbonyls and RuO₄), all four methods put the way from the gaseous precursor to the film too far uphill, by a mean 1.6 to 1.9 eV a molecule (47% to 57% of the mean size). Their spread doesn't show this error, and how it's shared among the steps is unknown.", "A random 162 steps were searched again on PET-MAD alone, about three times as hard and from another seed. In rev-vdW-DF2 its top was over 0.1 eV lower (about 14% of a typical barrier) in 24, and that much higher in 11. Only 10 of the lower ones were converged saddles that lead to the products, and those were at most 0.5 eV lower.", "As a test of the program alone, VASP made r²SCAN+rVV10 single points on the same structures for 1099 steps of smaller fragments without spin. Its barriers differed from our DFT code's by a mean 0.004 eV (0.6% of their mean size), and by at most 0.03."], "outcome": "The top is a saddle that was converged on DFT's forces, with a negative curvature along its mode. DFT relaxations from its two sides gave the structures before and after it. Those could stop at 0.05 eV/Å, so either may be a shelf and no true minimum.", "top_above_the_reactants_eV": {"rev-vdW-DF2": 0.11, "r²SCAN+rVV10": 0.09, "optB88-vdW": 0.13, "RPBE": 0.05, "range": "0.08 eV, of values near zero (0.04 eV without RPBE)"}, "reaction_energy_eV": {"rev-vdW-DF2": -0.87, "r²SCAN+rVV10": -1.09, "optB88-vdW": -0.73, "RPBE": -0.65, "range": "0.44 eV, 53% of their mean size (0.36 eV without RPBE)", "signs": "agree"}, "rates": {"about": "By transition-state theory, at kT/h over the highest in free energy of the top and the two sides, with no tunnelling, diffusion or count of equivalent paths. Where two fragments meet, a constant is per site, and is to be multiplied by both coverages. The adsorbate's atoms vibrate harmonically on a rigid slab, with imaginary modes and those under 50 cm⁻¹ raised to that, which understates the entropy of what is loosely bound.", "°C": [200, 300, 400], "forward": {"rev-vdW-DF2_zero_point_change_to_the_top_eV": -0.04, "rev-vdW-DF2_prefactor_over_the_top_at_300_°C_per_s": "1.6e+13", "log10_rate_constant_per_s": {"rev-vdW-DF2": [12.4, 12.6, 12.7], "r²SCAN+rVV10": [12.6, 12.7, 12.8], "optB88-vdW": [12.2, 12.4, 12.6], "RPBE": [13.0, 13.1, 13.1], "range": [0.8, 0.7, 0.5], "range_without_RPBE": [0.4, 0.3, 0.2]}}, "backward": {"rev-vdW-DF2_zero_point_change_to_the_top_eV": 0.03, "rev-vdW-DF2_prefactor_over_the_top_at_300_°C_per_s": "9.6e+12", "log10_rate_constant_per_s": {"rev-vdW-DF2": [2.1, 4.1, 5.4], "r²SCAN+rVV10": [0.0, 2.3, 3.9], "optB88-vdW": [3.5, 5.1, 6.3], "RPBE": [5.1, 6.6, 7.6], "range": [5.1, 4.3, 3.7], "range_without_RPBE": [3.5, 2.8, 2.4]}}}, "in_rev-vdW-DF2": {"apart": {"Mo((CH3)3CN)2(N(CH3)2)*": "Mo to 7 Mo; N to 2 Mo; N to 1 Mo (×2)", "Mo((CH3)3CN)2*": "Mo to 7 Mo; C to 1 Mo (×2); N to 2 Mo (×2)", "N(CH3)2*": "N to 2 Mo"}, "along_the_path": {"before": {"eV_against_the_top_on_the_structures_mesh": -0.05, "parting_Mo1–N34_Å": 2.31, "bonded": "Mo to 7 Mo; N to 1 Mo (×2); N to 2 Mo"}, "top": {"eV_against_the_top_on_the_structures_mesh": 0.0, "parting_Mo1–N34_Å": 2.7, "bonded": "Mo to 7 Mo; N to 1 Mo (×2); N to 2 Mo"}, "after": {"eV_against_the_top_on_the_structures_mesh": -1.11, "parting_Mo1–N34_Å": 4.28, "bonded": "Mo to 7 Mo; N to 2 Mo (×3); C to 1 Mo"}}, "at_the_top": {"bonds_to_the_slab_Å": {"Mo1–Mo(s)": [2.63, 2.7, 2.83, 2.87, 3.06, 3.13, 3.24], "N15–Mo(s)": [2.03], "N29–Mo(s)": [2.09, 2.19], "N34–Mo(s)": [2.05]}, "own_bonds_Å": {"C2–C6": 1.54, "C6–C7": 1.53, "C6–C11": 1.54, "Mo1–N15": 1.94, "C6–N15": 1.48, "C16–C20": 1.53, "C20–C21": 1.53, "C20–C25": 1.54, "Mo1–N29": 2.06, "C20–N29": 1.5, "C30–N34": 1.46, "N34–C35": 1.47}, "bader_charge_e": -1.41, "bader_charges_e": {"Mo1": 0.91, "C2": 0.01, "C6": 0.36, "C7": 0.03, "C11": 0.01, "N15": -1.16, "C16": 0.01, "C20": 0.35, "C21": -0.04, "C25": -0.02, "N29": -1.22, "C30": 0.33, "N34": -1.09, "C35": 0.29}, "work_function_eV": {"clean": 4.27, "with_it": 3.49}, "d_band_centre_of_the_bonded_atoms_when_clean_eV": -0.17, "largest_move_of_a_slab_atom_Å": 0.2, "wavenumbers_cm-1": "69i 50 56 65 69 76 101 115 122 134 145 153 166 168 189 198 220 223 228 235 238 263 275 280 292 299 304 326 338 359 378 381 429 466 481 487 512 515 548 559 769 774 881 889 891 895 899 905 929 946 957 983 1008 1012 1015 1019 1053 1095 1116 1139 1154 1181 1192 1198 1201 1207 1285 1330 1336 1338 1357 1367 1373 1392 1395 1400 1410 1413 1416 1417 1420 1425 1425 1435 1438 1439 1444 1446 1459 1484 2695 2851 2860 2885 2889 2894 2905 2911 2920 2949 2950 2955 2969 2970 2976 2977 2983 2986 2999 3011 3020 3022 3037 3082", "structure_Å": "Mo1 0.00 0.00 1.14; C2 2.49 2.75 3.32; H3 3.09 2.95 4.21; H4 3.04 3.10 2.43; H5 1.55 3.32 3.39; C6 2.21 1.23 3.21; C7 1.40 0.77 4.43; H8 0.38 1.16 4.41; H9 1.36 -0.33 4.47; H10 1.89 1.12 5.36; C11 3.55 0.48 3.20; H12 3.38 -0.60 3.06; H13 4.09 0.64 4.14; H14 4.19 0.83 2.37; N15 1.49 0.94 1.95; C16 -1.31 -1.46 3.84; H17 -1.67 -0.43 3.73; H18 -1.75 -1.89 4.75; H19 -0.22 -1.43 3.96; C20 -1.66 -2.32 2.62; C21 -3.17 -2.56 2.53; H22 -3.70 -1.64 2.21; H23 -3.60 -2.88 3.49; H24 -3.34 -3.42 1.83; C25 -0.96 -3.68 2.81; H26 -1.29 -4.15 3.76; H27 0.13 -3.56 2.86; H28 -1.20 -4.37 1.98; N29 -1.16 -1.68 1.36; C30 -1.23 2.84 2.77; H31 -0.28 3.06 2.25; H32 -1.89 3.73 2.68; H33 -1.02 2.68 3.85; N34 -1.85 1.67 2.17; C35 -3.10 1.36 2.89; H36 -2.90 1.10 3.95; H37 -3.63 0.52 2.41; H38 -3.78 2.24 2.88; Mo(s) 0.10 -0.05 -1.49; Mo(s) -2.14 -1.36 -0.57; Mo(s) 2.33 -1.34 -0.66; Mo(s) 0.09 2.52 -0.71; Mo(s) 2.33 1.25 0.13; Mo(s) 0.17 -2.65 0.07; Mo(s) -2.15 1.32 0.17"}}, "notes": ["Whatever has over nine atoms other than H is in a wider cell than the rest. Each energy is taken against its own cell's clean slab."], "run_times": ["a search for a fragment's poses with the learned potential PET-MAD (146 atoms): 1,056 s on 16 vCPUs (Intel Xeon).", "a search for a step's saddles with the learned potential PET-MAD (146 atoms): 977 s on 16 vCPUs (Intel Xeon).", "rev-vdW-DF2 search for a saddle and its ends in our DFT code, with the learned potential PET-MAD choosing the steps, 2 runs (146 atoms): 1,242 to 6,026 s each on 16 vCPUs (AMD EPYC, Intel Xeon).", "rev-vdW-DF2 relaxation of a slab in our DFT code (108 atoms): 110 s on 16 vCPUs (AMD EPYC).", "rev-vdW-DF2 single point on a slab in our DFT code, with a search for lower electronic states, 3 runs (108 to 146 atoms): 54 to 739 s each on 16 vCPUs (AMD EPYC).", "r²SCAN+rVV10 single point on a slab in our DFT code, with a search for lower electronic states, 2 runs (108 to 146 atoms): 330 to 472 s each on 16 vCPUs (Intel Xeon).", "optB88-vdW single point on a slab in our DFT code, with a search for lower electronic states, 2 runs (108 to 146 atoms): 64 to 178 s each on 16 vCPUs (AMD EPYC, Intel Xeon).", "RPBE single point on a slab in our DFT code, with a search for lower electronic states, 2 runs (108 to 146 atoms): 66 to 70 s each on 16 vCPUs (AMD EPYC).", "searches for saddles and their ends with a learned potential, and not DFT (146 atoms): 21 s on one shared H100.", "rev-vdW-DF2 force constants of an adsorbate by finite differences in our DFT code, 7 runs (146 atoms): 1,052 to 2,455 s each on 16 vCPUs (AMD EPYC, Intel Xeon)."]}